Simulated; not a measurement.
{"formula": "Na5AgCl6", "space_group": "C2/m", "property": "relaxed structure and formation energy", "method": {"name": "r²SCAN", "program": "dft", "known_error": "On oxides and halides in our tests, it missed measured formation enthalpies by 0.07 eV per atom and volumes by 1% on average. Its competing phases and elements may have used any of our builds. Put on one zero, their energies agreed within 0.13 meV per atom in nine of ten, but about one magnetic run in fifty ended in another state."}, "notes": ["A learned potential took the relaxation's first steps, and DFT finished it. No distortion of lower symmetry was looked for, except any that an order of spins or orbitals brings, so the crystal may be unstable against one.", "The hull is built from a list of measured and predicted phases of these elements, in the same method. Most of those were relaxed by a learned potential and then loosely by DFT, which in a few left the potential's cell as it was.", "In our tests the cohesive energies of 22 transition metals missed by 0.4 eV per atom on average, and a compound carries its elements' errors in proportion.", "A label such as Na1 counts that element's sites, in the structure's order.", "The formation energy is relative to bcc Na, fcc Ag and Cl₂ molecules.", "Our list of phases has no other structure of this formula, so none was compared.", "r²SCAN puts Cu's and Ag's filled d levels too high, so such a compound's gap is typically 1 to 2 eV too narrow, and can close."], "values": {"formation_energy_eV_per_atom": -1.853, "energy_above_hull_meV_per_atom": 3, "cohesive_energy_eV_per_atom": 3.19, "band_gap_eV": 3.93, "gap_is_direct": false, "least_direct_gap_eV": 4.05, "density_g_per_cm3": 2.75, "volume_Å3_per_atom": 21.91, "magnetic_order": "none", "dimensions_of_bonding": 3, "is_polar": false, "nearest_neighbours_Å": {"Ag–Cl": 2.79, "Na–Cl": 2.79}, "neighbours": {"Na1": "6 Cl at 2.80 Å [NaCl₆ octahedron]", "Na2": "6 Cl (2 at 2.79, 2 at 2.80 and 2 at 2.81 Å) [NaCl₆ octahedron]", "Na3": "6 Cl at 2.80 Å [NaCl₆ octahedron]", "Ag": "6 Cl (2 at 2.79 and 4 at 2.80 Å) [AgCl₆ octahedron]", "Cl1": "5 Na (2 at 2.79 and 3 at 2.80 Å) and 1 Ag at 2.79 Å", "Cl2": "5 Na (4 at 2.80 and 1 at 2.81 Å) and 1 Ag at 2.80 Å"}, "shortest_distances_of_other_pairs_Å": {"Na–Na": 3.92, "Na–Ag": 3.95}, "lowest_mixture_of_other_formulas": [{"formula": "NaCl", "space_group": "Fm-3m", "share_of_atoms": 0.833, "formation_energy_eV_per_atom": -2.098, "structure_is_from": "the Materials Project"}, {"formula": "AgCl", "space_group": "Fm-3m", "share_of_atoms": 0.167, "formation_energy_eV_per_atom": -0.642, "structure_is_from": "the Materials Project"}], "energy_above_that_mixture_meV_per_atom": 3}, "structure": {"cell": {"a": 6.855, "b": 11.873, "c": 6.853, "beta": 109.46}, "sites": [["Na", "2a", 0, 0, 0], ["Na", "4g", 0, 0.3348, 0], ["Na", "4h", 0, 0.167, 0.5], ["Ag", "2d", 0, 0.5, 0.5], ["Cl", "4i", 0.25, 0, 0.749], ["Cl", "8j", 0.25, 0.3335, 0.7502]], "relaxed_in": "r²SCAN", "before_relaxation": {"source": "a calculated one from the Alexandria database", "space_group": "C2/m", "cell": {"a": 6.962, "b": 12.012, "c": 6.962, "beta": 109.8}, "sites": [["Na", "2a", 0, 0, 0], ["Na", "4g", 0, 0.3352, 0], ["Na", "4h", 0, 0.1665, 0.5], ["Ag", "2d", 0, 0.5, 0.5], ["Cl", "4i", 0.2482, 0, 0.7506], ["Cl", "8j", 0.2482, 0.3342, 0.7494]]}}, "notes_on_the_results": {"notes": ["Through their 6 Cl, Na1 and Na2 each share edges with 10 Na and 2 Ag, and corners with 4 Na (Na–Cl–Na 180°) and 2 Ag. Through its 6 Cl, Na3 shares edges with 9 Na and 3 Ag, and corners with 6 Na (Na–Cl–Na 180°). Through its 6 Cl, Ag shares edges with 12 Na, and corners with 6 Na.", "The relaxed crystal is itself among the listed phases, one from Alexandria.", "No moments survive from a start with parallel spins.", "The band gap is indirect, from the zone-boundary point k = (0, 1, 0) to Γ. The least direct gap lies at Γ. Here k is in the reciprocal axes of the conventional cell."]}, "run_times": {"relaxation_and_ground_state": ["The learned potential PET-MAD, first guess at the structure, which DFT may not use (12 atoms): 10 s on 4 vCPUs (Intel Xeon).", "r²SCAN single point, 2 runs (12 atoms): 21 s (36 k-points, spin-polarised) and 25 s (160 k-points) on 4 vCPUs (Intel Xeon).", "r²SCAN relaxation (12 atoms, 36 k-points, 4 steps): 20 s on 4 vCPUs (Intel Xeon).", "r²SCAN single point with band energies (12 atoms, 36 k-points, bands at 68 k-points): 6 s on 16 vCPUs (Intel Xeon).", "r²SCAN single point with band energies (12 atoms, 36 k-points, bands at 10 k-points): 11 s on 4 vCPUs (Intel Xeon).", "Together these used 7.4 vCPU-minutes."]}}